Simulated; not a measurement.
{"formula": "Sc7Ir2Te2", "space_group": "Imm2", "property": "orbital make-up of the electronic states", "method": {"name": "r²SCAN, with Löwdin's projections of the states", "program": "our DFT code", "known_error": "In our tests on 61 crystals, our DFT code and VASP agreed within 0.05 eV on a centre and 1 point on a share nine times in ten, but another choice of orbitals often changes a share by 10 to 60% of itself, and typically moves a centre by 0.1 eV, or by 0.3 for an early metal's d and 0.7 for a metal's p."}, "notes": ["Our DFT code projects the states on free atoms' orbitals, made orthogonal by Löwdin's method, and our own script averages over energy, so counts and shares are approximate.", "A shell's centre is the mean energy of the middle 80% of its filled states, over all its element's atoms, and its marks are the means around their 10% and 90% points. Its count includes its share of the bonds, so a formally empty shell has one too.", "Energies are from the Fermi level, and states are counted down to −12 eV, or −17 for Sc 3d, Te 5s and Te 5p. A shell may have gaps between its marks, so its centre is a mean and needn't be a level. Weight in a distant band can pull a mark far out, and the centre too.", "Densities of states are of both spins, and are converged to about 5%, except beside narrow peaks and in dips. Those at the Fermi level are averaged over about 0.1 eV, so beside a steep edge they take in its tail.", "The rest of the states lies in shells that aren't named, such as most elements' outer s, or in no orbital, as between the atoms. Most metals' empty p shells aren't projected on, so their neighbours' counts and shares take in part of that weight.", "The d shell of Sc is wide enough to take in part of the neighbours' states, so its weight in the filled states and at the Fermi level can be too high.", "These states are calculated without spin–orbit coupling, which would split Ir 5d and Te 5p."], "structure": {"cell": {"a": 3.781, "b": 14.469, "c": 8.878}, "sites": [["Sc", "2a", 0, 0, 0], ["Sc", "4d", 0, 0.1334, 0.4156], ["Sc", "4d", 0, 0.3123, 0.6353], ["Sc", "4d", 0, 0.3553, 0.2708], ["Ir", "4d", 0, 0.2342, 0.938], ["Te", "2a", 0, 0, 0.6625], ["Te", "2b", 0, 0.5, 0.7623]], "relaxed_in": "r²SCAN", "starting_structure": "a calculated one, made by putting other elements into a structure from the Materials Project or the Crystallography Open Database and relaxing it with the learned potential PET-OMat"}, "values": {"filled_shells": {"Sc 3d": {"electrons_per_atom": 1.8, "centre_eV": -1.94, "lower_mark_eV": -4.5, "upper_mark_eV": -0.2}, "Ir 5d": {"electrons_per_atom": 8.1, "centre_eV": -2.9, "lower_mark_eV": -3.6, "upper_mark_eV": -2.2}, "Te 5s": {"electrons_per_atom": 1.7, "centre_eV": -12.5, "lower_mark_eV": -13.0, "upper_mark_eV": -10.5}, "Te 5p": {"electrons_per_atom": 4.6, "centre_eV": -4.22, "lower_mark_eV": -5.6, "upper_mark_eV": -2.2}}, "states_at_the_fermi_level_per_eV_per_atom": 0.57, "mean_states_per_eV_per_atom_in_ranges_from_the_fermi_level": {"−1.5 to 0 eV": 0.62, "−0.3 to 0 eV": 0.76, "0 to 0.3 eV": 0.75, "0 to 1.5 eV": 0.94}, "shares_at_the_fermi_level_percent": {"Sc 3d": 76, "Ir 5d": 5, "Te 5p": 1, "the rest": 17}, "states_at_the_fermi_level_per_eV_per_atom_of_its_element": {"Sc 3d": 0.68, "Ir 5d": 0.17, "Te 5s": 0.006, "Te 5p": 0.03}}, "ground_state": {"method": "r²SCAN", "program": "our DFT code", "energy_above_hull_meV_per_atom": 6, "magnetic_order": "none"}, "notes_on_the_results": {"notes": ["Within 1.5 eV of the Fermi level the density of states, per eV and atom and averaged over about 0.1 eV, is highest (1.15) at +0.80 eV. Within 1.5 eV of the Fermi level it is lowest (0.22) at the lower end of that range."]}, "run_times": {"this_property": ["Our DFT code, r²SCAN single point with density of states (11 atoms, 10×10×10 k-mesh, 19×19×19 k-mesh for the density of states): 3.9 min on 16 vCPUs (AMD EPYC)."]}}